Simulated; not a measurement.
{"film": "amorphous In–Ga–Zn oxide (In:Ga:Zn = 2:1:1)", "defect": "one added H", "method": "Plane-wave PAW DFT in VASP 6.6.1, with the potentials In_d, Ga_d_GW, Zn, O and H, at 450 eV, in a periodic amorphous cell of about 72 metal atoms, made self-consistent at the one k-point (¼, ¼, ¼). Each run begins with a rough one in PBEsol, which in a charged cell gives a BRMIX warning, as it starts from neutral atoms. Every run is a single point at a structure that r²SCAN relaxed in our DFT code, in a cell that a learned potential had quenched. A defect's structure is a minimum from a search about one site. It needn't be the lowest there, nor its charge the stable one. The cell has one defect for about 100 O, and a uniform background cancels any charge. Its O are matched to the perfect film's by the least movement, which also names any vacant site, and a distance from the defect is from the nearest of that site and its H. r²SCAN and LAK are meta-GGAs, and HSE06 is a screened hybrid. A shift is a core electron's binding energy, as XPS sees it, less its element's mean in the perfect cell. An initial-state shift has no hole, and is that of the depth of r²SCAN's 1s level, for the metals too. A shift with the hole comes from the cost in total energy of taking an electron from one atom's O 1s, In 3d, Ga 2p or Zn 2p shell and out of the cell, while the valence electrons relax, without spin, and the atoms and the other core electrons are held. That cost less the 1s level's depth is set against its mean over eight O, or two atoms of that metal, drawn at random from the perfect cell, and the difference is added to the initial-state shift. A defect's cell is aligned with the perfect one on the levels of the half of the atoms that lie furthest from the defect. The atoms described are any hydroxyl's O, the nearest metal to any H on metal and, where electrons are trapped, the nearby metal or pair of metals whose spheres gain most s electrons in r²SCAN. Beside an H, those must also match the metals that hold the electrons in our DFT code. If that leaves no O or no metal, the most changed one is added, which is that within 4 Å whose 1s level the defect moves most, up or down. In, Ga and Zn count as bonded to O within 2.65, 2.35 and 2.5 Å, and to H within 2.45, 2.2 and 2.25, and H to O within 1.3.", "film's_making": "The film is modelled by 8 cubic, periodic and stoichiometric cells of 171 atoms, with no surface and no hydrogen of their own. A learned potential cooled each from a melt, at 10 K/ps from 1,900 to 700 K, at no pressure. r²SCAN relaxed the cells to zero pressure, though a cube keeps a shear stress of about 1 GPa, and aged them: it put a vacancy (neutral, and +2) or a proton at each O, or a hydride beside each metal atom, relaxed, undid that and relaxed again, and kept any form that was over 0.04 eV lower with no O–O or metal–metal bond. A wider search can still find lower ones. A sputtered or ALD film isn't made so, and its structure may differ.", "known_errors": "An initial-state shift can have the wrong sign beside a defect: in our first 450 or so defects, r²SCAN's hole added 0.4 to 1.0 eV at a hydroxyl, and took 0.3 to 1.0 eV from a metal with trapped electrons, 0.2 ± 0.1 from a hydride's metal and 0.1 ± 0.2 from an O beside a vacancy. Beside a charged defect that was alone, with no free carriers, the shifts would be roughly 0.2 eV higher for each positive charge and lower for each negative one, which can be 100% of them, and that isn't added. The few drawn atoms leave the zero of the shifts with a hole unsure by about 0.04 eV, or 8% of a shift of 0.5 eV. In five defects' cells, a cutoff of 600 eV or four k-points moved r²SCAN's shifts by at most 0.01 eV, or 2% of their mean size. Between gases, such shifts were within about 5% of those of PySCF with all electrons, though each metal had only two or three gases. No larger cell was tried, and no second code has repeated a film.", "lab_check": "Against hydroxyls' measured O 1s shifts in eight crystalline hydroxides and oxyhydroxides, r²SCAN's were 14% (0.16 eV) off on average, mostly too small, which passes our bar of 25%. LAK's and HSE06's were 12% off. In amorphous InGaZnO₄, ZnGa₂O₄ and ZnAl₂O₄, seven separations of O 1s from a metal's line, less the same in that metal's own oxide, were 92% (0.23 eV) off in r²SCAN, which misses that bar, though the sources themselves scatter by 0.1 to 0.3 eV. The shifts of metal–metal bonds in GaSe and InSe had the right sign and were 33% too small, but are too few for a test. No shift at a vacancy or a hydride was checked.", "series": "XPS shifts: added H atoms in amorphous In–Ga–Zn oxide (In:Ga:Zn = 2:1:1)", "cell": {"name": "cell 2, site 152", "atoms_with_no_defect": "In36 Ga18 Zn18 O99", "side_Å": 13.01, "film's_density_g/cm³": 6.1}, "charge": "−1", "hydrogen_is": "a hydroxyl", "atoms_within_4_Å_of_the_defect_or_described_below,_by_their_numbers_in_this_cell,_xyz_in_Å": "H 171: 0.00 0.00 0.00; O 124: -0.45 -0.45 0.74; O 140: 2.13 0.58 -0.54; Ga 40: -1.65 -1.90 0.21; O 105: -0.33 0.77 -2.39; Ga 43: 1.05 -1.86 1.54; O 74: -0.83 2.55 0.06; In 28: -1.60 1.32 1.81; O 152: 1.88 -0.37 2.31; O 89: -0.17 -2.97 0.59; Ga 49: 2.65 0.93 1.19; Zn 66: 1.54 1.33 -2.30; Ga 45: -1.32 2.18 -1.71; O 88: -2.07 -1.63 -1.58; O 121: -3.12 0.57 0.43; In 26: -0.47 -1.30 -3.02; O 99: 1.37 -2.12 -2.17; O 128: 1.77 2.45 1.78; In 3: 3.16 -1.12 -1.16; O 114: 2.56 -2.44 0.47; In 16: 0.79 0.89 3.68; O 168: -3.13 -1.98 1.23", "about_this_form": ["In r²SCAN this form's highest filled level lies over the conduction edge or within 0.3 eV of it, so in a larger cell the band may take its electrons.", "Its H is bonded as at charge +1, and metals nearby trap the two further electrons. Except in Ga-rich films with no In, such forms nearly always lie over their site's form at +1 in HSE06, even with the Fermi level at the conduction edge.", "The film doesn't go back once this defect is undone, so its changes include a lasting rearrangement."], "atoms": [{"line": "O 1s of atom 124", "is": "a hydroxyl's O", "neighbours_(and_how_many_O_each_metal_has)": "Ga at 1.96 Å (4 O), Ga at 2.20 Å (5 O), In at 2.37 Å (5 O); H at 0.976 Å", "from_the_defect_Å": 0.98, "in_the_perfect_film": "Zn at 1.98 Å (4 O), In at 2.06 Å (5 O), In at 2.09 Å (6 O)", "moved_from_there_Å": 2.1, "initial-state_shift_in_r²SCAN_eV": 0.92, "of_which_the_change_from_the_perfect_film_eV": 0.96, "shift_with_the_hole_eV": {"r²SCAN": 1.48, "LAK": 1.6, "HSE06": 1.47}}, {"line": "In 3d of atom 16", "is": "a metal with a share of the trapped electrons", "neighbours": "O at 2.15, 2.19, 2.23, 2.36 and 2.64 Å; nearest metal In at 3.07 Å", "from_the_defect_Å": 3.87, "in_the_perfect_film": "O at 2.09, 2.10, 2.12, 2.15, 2.25 and 2.53 Å; nearest metal Ga at 3.08 Å", "moved_from_there_Å": 0.28, "s_electrons_gained_in_r²SCAN": 0.13, "initial-state_shift_in_r²SCAN_eV": 0.29, "of_which_the_change_from_the_perfect_film_eV": 0.24, "shift_with_the_hole_eV": {"r²SCAN": -0.44, "LAK": -0.44, "HSE06": -0.5}}, {"line": "In 3d of atom 28", "is": "a metal with a share of the trapped electrons", "neighbours": "O at 2.18, 2.27, 2.27, 2.30 and 2.37 Å; nearest metal In at 3.07 Å", "from_the_defect_Å": 2.76, "in_the_perfect_film": "O at 2.06, 2.09, 2.16, 2.20 and 2.28 Å; nearest metal Zn at 3.08 Å", "moved_from_there_Å": 0.33, "s_electrons_gained_in_r²SCAN": 0.07, "initial-state_shift_in_r²SCAN_eV": 0.38, "of_which_the_change_from_the_perfect_film_eV": 0.07, "shift_with_the_hole_eV": {"r²SCAN": -0.35, "LAK": -0.35, "HSE06": -0.4}}], "other_atoms_within_4_Å": {"columns": "the atom (and its neighbours), its distance from the defect in Å, its initial-state shift in r²SCAN, and the change in that from the perfect film, in eV", "rows": ["O 140 (InGaZn) 2.28 0.15 0.03", "Ga 40 (4 O) 2.53 0.12 0.07", "O 105 (InGaZn) 2.53 -0.06 -0.02", "Ga 43 (5 O, was 4 O) 2.64 0.34 0.13", "O 74 (In2Ga) 2.68 0.06 -0.31", "O 152 (InGa2) 3.00 0.03 -0.16", "O 89 (In2Ga2, was InGa2) 3.03 -0.10 0.01", "Ga 49 (4 O) 3.05 0.04 -0.03", "Zn 66 (4 O) 3.07 -0.11 0.02", "Ga 45 (4 O) 3.07 -0.17 -0.05", "O 88 (In2Ga) 3.08 0.51 0.09", "O 121 (In2Ga, was In3Ga) 3.20 -0.42 -0.23", "In 26 (6 O) 3.32 -0.09 -0.01", "O 99 (In3Ga) 3.33 -0.15 0.00", "O 128 (In3Ga) 3.51 0.19 -0.27", "In 3 (5 O) 3.55 0.18 -0.04", "O 114 (In3Ga) 3.57 0.24 0.07", "O 168 (In2Ga) 3.90 -0.40 -0.22"]}, "initial-state_shifts_in_r²SCAN_of_the_cell's_98_O_other_than_a_hydroxyl's": {"mean_change_from_the_perfect_film_of_the_11_within_4_Å_eV": -0.09, "greatest_eV": {"here": 0.91, "at_the_same_sites_in_the_perfect_film": 1.22}, "number_over_+0.8_eV": {"here": 1, "at_the_same_sites_in_the_perfect_film": 1}}, "rough_addition_to_the_shifts_beside_the_defect_if_it_were_alone,_with_no_background_or_free_carriers,_as_a_point_charge_in_the_film's_calculated_static_permittivity_eV": -0.19, "mean_seconds_for_one_hole_on_16_vCPUs,_with_the_last_two_starting_from_r²SCAN's_orbitals": {"the start in PBEsol": 213, "r²SCAN": 349, "LAK": 412, "HSE06": 2255}, "run_times": ["r²SCAN ground state, with core levels and field gradients, in VASP, 2 runs (171 to 172 atoms): 487 to 598 s each on 16 vCPUs (AMD EPYC, Intel Xeon).", "single points with a core hole in r²SCAN, then LAK, then HSE06, in VASP, 3 runs (172 atoms): 3,006 to 3,586 s each on 16 vCPUs (AMD EPYC, Intel Xeon).", "LAK ground state, with core levels and field gradients, in VASP (172 atoms): 698 s on 16 vCPUs (Intel Xeon).", "HSE06 ground state, with core levels and field gradients, in VASP (172 atoms): 4,154 s on 16 vCPUs (AMD EPYC)."]}